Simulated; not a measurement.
{"formula": "AuGaO2", "space_group": "R-3m", "property": "Bader charges", "method": {"name": "r²SCAN, with Bader's analysis of the density", "program": "our DFT code", "known_error": "In our tests on over 100 crystals, our DFT code's and VASP's mean charges of an element differed by 0.01 e in the median, and by about 0.3 e at most, in perchlorates, where our DFT code's match a calculation with all the electrons."}, "notes": ["A Bader charge is not an oxidation state: in a salt it's usually smaller, and in an alloy it also counts how the atoms share the space.", "Our own script averages the atoms' charges, and gives any maximum of the density on a bond between two like atoms of a non-metal or metalloid to those atoms.", "The values leave out spin–orbit coupling."], "caution": "The crystal's structure or ground state is in some doubt; see the notes after the results.", "values": {"mean_charges_e": {"Au": 0.44, "Ga": 1.99, "O": -1.22}, "mean_basin_volumes_Å3": {"Au": 18.9, "Ga": 7.1, "O": 11.1}}, "structure": {"cell": {"a": 3.003, "c": 18.48}, "sites": [["Au", "3a", 0, 0, 0], ["Ga", "3b", 0, 0, 0.5], ["O", "6c", 0, 0, 0.1132]], "relaxed_in": "r²SCAN", "starting_structure": "a calculated one from the Open Quantum Materials Database"}, "ground_state": {"method": "r²SCAN", "program": "our DFT code", "energy_above_hull_meV_per_atom": 3, "magnetic_order": "none"}, "notes_on_the_results": {"notes": ["The remaining notes are on the crystal's structure and ground state.", "In r²SCAN, a gap as narrow as this crystal's is often half the real one, or less."]}, "run_times": {"this_property": ["Our DFT code, r²SCAN single point with Bader charges (4 atoms, 800 k-points): 6 s on 4 vCPUs (AMD EPYC)."]}}